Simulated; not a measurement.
{"formula": "Rb2CoO4", "space_group": "Pnma", "property": "Bader charges", "method": {"name": "r²SCAN+U (U = 2.3 eV on Co), with Bader's analysis of the density", "program": "our DFT code", "known_error": "In our tests on over 100 crystals, our DFT code's and VASP's mean charges of an element differed by 0.01 e in the median, and by about 0.3 e at most, in perchlorates, where our DFT code's match a calculation with all the electrons."}, "notes": ["A Bader charge is not an oxidation state: in a salt it's usually smaller, and in an alloy it also counts how the atoms share the space.", "Our own script averages the atoms' charges, and gives any maximum of the density on a bond between two like atoms of a non-metal or metalloid to those atoms.", "The remaining notes are on the crystal's structure and ground state.", "In our tests on oxides, the gap in r²SCAN with a U missed measured ones by 0.5 eV on average, and was about as often too wide as too narrow.", "r²SCAN+U can choose the wrong magnetic order, or give one to a crystal that really has none."], "structure": {"cell": {"a": 8.003, "b": 5.987, "c": 10.585}, "sites": [["Rb", "4c", 0.0171, 0.25, 0.1927], ["Rb", "4c", 0.3369, 0.25, 0.9078], ["Co", "4c", 0.2645, 0.25, 0.5801], ["O", "4c", 0.204, 0.25, 0.4309], ["O", "4c", 0.4693, 0.25, 0.5881], ["O", "8d", 0.1871, 0.027, 0.6499]], "relaxed_in": "r²SCAN+U (U = 2.3 eV on Co)", "starting_structure": "a guess, made by putting other elements into another crystal's structure, and relaxing or resizing it with learned potentials"}, "values": {"mean_charges_e": {"Rb": 0.89, "Co": 1.68, "O": -0.86}, "mean_basin_volumes_Å3": {"Rb": 24.9, "Co": 7.7, "O": 17.3}}, "ground_state": {"method": "r²SCAN+U", "program": "our DFT code", "energy_above_hull_meV_per_atom": 156, "magnetic_order": "antiferromagnetic"}, "run_times": {"this_property": ["Our DFT code, r²SCAN+U single point with Bader charges (28 atoms, 96 k-points, spin-polarised): 55 s on 16 vCPUs (AMD EPYC)."]}}